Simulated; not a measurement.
{"formula": "BiGa2Al(BO3)4", "space_group": "C2", "property": "pair of antisites", "of": {"defect": "Al and Ga on each other's sites", "charge": 0}, "method": {"name": "r²SCAN supercell, relaxed in a fixed cell", "program": "dft", "known_error": "It wasn't checked against measurement; in our tests larger cells changed it by up to 0.52 eV, and may change it by more where the two atoms aren't neighbours or leave their sites."}, "notes": ["Two nearby atoms of unlike elements, from among Al, B, Bi and Ga, were exchanged in a supercell of 120 atoms that repeats every 11.2 Å, and all atoms were relaxed in the fixed cell.", "Only the neutral defect was calculated, though in a crystal with a gap a charged one may cost less.", "The values leave out spin–orbit coupling.", "The remaining notes are on the crystal's structure and ground state.", "With spin–orbit coupling a gap in r²SCAN is usually too narrow, so it needn't be nearer the real one than the gap without."], "caution": "Some of these results are doubtful; see the notes after them.", "structure": {"cell": {"a": 7.351, "b": 9.45, "c": 6.007, "beta": 113.42}, "sites": [["Bi", "2a", 0, -0.0005, 0], ["Ga", "4c", 0.2248, 0.2219, 0.5557], ["Al", "2a", 0, 0.554, 0], ["B", "2b", 0, 0.4998, 0.5], ["B", "2b", 0, 0.9442, 0.5], ["B", "4c", 0.222, 0.2776, 0.0556], ["O", "2b", 0, 0.0896, 0.5], ["O", "2b", 0, 0.3535, 0.5], ["O", "4c", 0.0672, 0.5717, 0.3461], ["O", "4c", 0.0919, 0.8763, 0.3731], ["O", "4c", 0.1719, 0.2013, 0.2169], ["O", "4c", 0.1975, 0.421, 0.0286], ["O", "4c", 0.1999, 0.7031, 0.0842]], "relaxed_in": "r²SCAN", "starting_structure": "a calculated one from the Materials Project"}, "values": {"energy_to_exchange_two_nearby_atoms_eV": -0.08}, "ground_state": {"method": "r²SCAN", "program": "dft", "energy_above_hull_meV_per_atom": 8, "magnetic_order": "none"}, "notes_on_the_results": {"notes": ["The cheapest pair is Al–Ga (3.07 Å), whose exchange takes −0.08 eV. Since that is below zero, the crystal is lower with some atoms exchanged than in this order.", "The mean distance to the atoms that were nearest to each site goes from 1.92 to 1.98 Å with Ga on Al's site (6 O) and from 1.97 to 1.91 Å with Al on Ga's site (6 O).", "The crystal's gap in r²SCAN is 4.57 eV, and the swap leaves no level deep in it, and no free electrons or holes.", "A learned potential (PET-OMat) gave DFT its first guess, and found no other low minimum by pushing the atoms around this pair, leaving aside any in which it goes back. Further pairs were relaxed only with that potential, which puts Bi–Ga (3.72 Å), Bi–Ga (3.73 Å), Al–Bi (3.71 Å) and 15 more higher, though it can misrank them.", "The remaining notes are on the crystal's structure and ground state.", "Without spin–orbit coupling, a wide gap in r²SCAN of an oxide of Bi is typically within about 10% of the measured edge of absorption."]}, "run_times": {"this_property": ["The learned potential PET-OMat, relaxations of a supercell with an antisite pair (120 atoms, 19 defect positions): 2.3 min on 16 vCPUs (Intel Xeon).", "r²SCAN relaxation in a fixed cell, 2 runs (120 atoms, 8 k-points): 30 s (4 steps) and 42 s (5 steps) on 16 vCPUs (AMD EPYC).", "r²SCAN single point, 4 runs: from 26 s (20 atoms, 162 k-points) to 71 s (120 atoms, 3×3×3 k-mesh) on 16 vCPUs, summing to 3.3 min.", "r²SCAN single point (20 atoms, 48 k-points): 29 s on 4 vCPUs (Intel Xeon).", "Together these used 1.9 vCPU-hours.", "Its runs, timed or not, include those on the perfect crystal."]}}